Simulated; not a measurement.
{"formula": "KInSe2", "space_group": "C2/c", "property": "relaxed structure and ground state", "method": {"name": "LAK", "program": "VASP 6.6.1", "in_general": "The crystal is relaxed with density functional theory in VASP, a plane-wave PAW code, using LAK, a meta-GGA functional, with spin. DFT starts from a learned potential's guess (PET-MAD or PET-OMat) where that lies near the starting structure, and from the starting structure too where the guess goes far. A few collinear magnetic orders are tried wherever a moment survives, and the relaxation keeps the starting symmetry unless such an order lowers it. All this is at 0 K, for perfectly ordered crystals, without zero-point energy, spin–orbit coupling, a Hubbard U or long-range dispersion forces. VASP gives the energies, forces and stresses, and our own optimiser moves the atoms and the cell, with the stress corrected for the finite cutoff."}, "structure": {"cell": {"a": 11.664, "b": 11.679, "c": 15.602, "beta": 99.77}, "sites": [["K", "8f", 0.0214, 0.1736, 0.3818], ["K", "8f", 0.2238, 0.429, 0.1231], ["In", "8f", 0.1003, 0.1926, 0.6501], ["In", "8f", 0.1469, 0.4403, 0.8459], ["Se", "4e", 0, 0.4212, 0.25], ["Se", "4e", 0, 0.9421, 0.25], ["Se", "8f", 0.0529, 0.3134, 0.9529], ["Se", "8f", 0.1939, 0.0547, 0.5493], ["Se", "8f", 0.2403, 0.1818, 0.2552]], "relaxed_in": "LAK", "starting_structure": "a measured one from the Crystallography Open Database", "before_relaxation": {"space_group": "C2/c", "cell": {"a": 11.414, "b": 11.41, "c": 15.586, "beta": 100.6}, "sites": [["K", "8f", 0.0329, 0.1867, 0.3866], ["K", "8f", 0.2174, 0.4385, 0.1175], ["In", "8f", 0.1005, 0.1884, 0.656], ["In", "8f", 0.1477, 0.4368, 0.8438], ["Se", "4e", 0, 0.425, 0.25], ["Se", "4e", 0, 0.9499, 0.25], ["Se", "8f", 0.0493, 0.3126, 0.9466], ["Se", "8f", 0.2007, 0.0619, 0.5547], ["Se", "8f", 0.2372, 0.1881, 0.2497]]}}, "values": {"volume_Å3_per_atom": 32.73, "density_g_per_cm3": 3.96, "formation_energy_eV_per_atom": -1.135, "band_gap_eV": 2.16, "least_direct_gap_eV": 2.16, "magnetic_order": "none"}, "measured": ["Measured at an unlisted temperature: a = 11.414 Å, b = 11.410 Å, c = 15.586 Å and β = 100.60° (Hua Hsueh Hsueh Pao 58, 1005, 2000; COD 1526917). The relaxed volume is 5.0% larger. In the measured cell, the relaxed fractional coordinates put every atom within 0.21 Å of its measured place."], "notes_on_the_results": {"notes": ["Relaxed KInSe₂: space group C2/c, 32 atoms in the primitive cell, 32.73 Å³ per atom, 3.96 g/cm³", "Neighbours: K1 has 7 Se at 3.29 to 3.94 Å [1 more Se at 4.59 Å]. K2 has 6 Se at 3.32 to 3.54 Å [distorted KSe₆ trigonal prism; 1 more Se at 4.15 Å]. In1 and In2 have 4 Se at 2.61 to 2.64 Å [InSe₄ tetrahedron, angles 103 to 114°]. Se1, Se2 and Se5 have 2 In at 2.62 to 2.64 Å (104 to 106° apart) and 4 K at 3.38 to 3.54 Å. Se3 has 2 In at 2.61 Å (103° apart) and 2 K at 3.29 and 3.32 Å. Se4 has 2 In at 2.62 Å (105° apart) and 3 K (1 at 3.32, 1 at 3.34 and 1 at 3.94 Å).", "Formation energy: −1.135 eV per atom, from bcc K (space group Im-3m), tetragonal In (space group I4/mmm) and trigonal Se (space group P3_121).", "Magnetism: no moments survive from a start with parallel spins.", "Band gap (LAK): 2.16 eV, direct, at Γ. The valence bands are as high at a point near k = (0.19, 0.2, −0.12), to within 0.01 eV. Here k is in the reciprocal axes of the conventional cell."]}, "run_times": {"this_calculation": ["The learned potential PET-MAD, first guess at the structure, which DFT may not use (32 atoms): 15 s on 4 vCPUs (AMD EPYC).", "VASP, LAK single point, 2 runs (32 atoms): 8.7 min (9 k-points, spin-polarised, light settings) and 18 min (24 k-points) on 16 vCPUs.", "The learned potential PET-OMat, finite-difference Hessian to precondition DFT's relaxation (32 atoms): 13 s on 4 vCPUs (AMD EPYC).", "VASP, LAK relaxation (32 atoms, 9 k-points, 13 steps): 37 min on 16 vCPUs (AMD EPYC).", "VASP, LAK single point with band energies (32 atoms, 12 k-points, bands at 71 k-points): 42 min on 16 vCPUs (AMD EPYC).", "Together these used 28 vCPU-hours."]}}